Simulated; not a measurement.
{"formula": "PbSe", "space_group": "Fm-3m", "property": "the elastic constants, and the bulk, shear and Young's moduli", "method": {"name": "small strains, starting from the crystal as relaxed in r²SCAN+rVV10", "program": "our DFT code", "run_in": "r²SCAN+rVV10", "as_run": ["Our DFT code strained the relaxed crystal, in r²SCAN+rVV10."], "in_general": "The cell is strained slightly along each independent direction, its atoms are relaxed, and the elastic constants are read from the stresses, in the ground state's own method and magnetic order. The moduli are Hill's means for a dense polycrystal at 0 K. They say how a perfect crystal gives at first, and nothing of when it yields or breaks. Our DFT code, VASP or ABINIT gives the forces and stresses, and our own scripts fit the constants to them. Outside our DFT code they also relax the atoms, and they correct VASP's stress for its cutoff."}, "notes": ["Our DFT code strained the relaxed crystal, in r²SCAN+rVV10."], "caution": "Some of these results are doubtful; see the notes after them.", "values": {"bulk_modulus_in_GPa": 54, "shear_modulus_in_GPa": 31, "Young's_modulus_in_GPa": 77}, "structure": {"cell": {"a": 6.14}, "sites": [["Pb", "4a", 0, 0, 0], ["Se", "4b", 0.5, 0.5, 0.5]], "relaxed_in": "r²SCAN+rVV10", "starting_structure": "a measured one from the Crystallography Open Database"}, "notes_on_the_results": {"notes": ["Elastic constants in GPa (atoms relaxed under strains of about 1%): C₁₁ = 139, C₁₂ = 12.4, C₄₄ = 17.9.", "A polycrystal, by Hill's mean: bulk modulus 54.4 GPa, shear modulus 30.5 GPa, Young's modulus 77.2 GPa, Poisson's ratio 0.26. The crystal is so anisotropic that the mean is only a rough guide, since Reuss's and Voigt's bounds put the shear modulus between 25.1 and 36.0 GPa."]}, "run_times": {"this_calculation": ["Our DFT code, r²SCAN+rVV10 relaxation in a fixed cell for the elastic constants, 2 runs (2 atoms, 1,024 k-points, 1 step): 9 s each on 4 vCPUs (Intel Xeon)."]}}